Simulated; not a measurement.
{"formula": "CdS", "space_group": "P6_3mc", "property": "the elastic constants, and the bulk, shear and Young's moduli", "method": {"name": "small strains, starting from the crystal as relaxed in r²SCAN", "program": "our DFT code", "run_in": "r²SCAN", "as_run": ["Our DFT code strained the relaxed crystal, in r²SCAN."], "in_general": "The cell is strained slightly along each independent direction, its atoms are relaxed, and the elastic constants are read from the stresses, in the ground state's own method and magnetic order. The moduli are Hill's means for a dense polycrystal at 0 K. They say how a perfect crystal gives at first, and nothing of when it yields or breaks. Our DFT code, VASP or ABINIT gives the forces and stresses, and our own scripts fit the constants to them. Outside our DFT code they also relax the atoms, and they correct VASP's stress for its cutoff."}, "notes": ["Our DFT code strained the relaxed crystal, in r²SCAN."], "values": {"bulk_modulus_in_GPa": 60, "shear_modulus_in_GPa": 17, "Young's_modulus_in_GPa": 46}, "structure": {"cell": {"a": 4.164, "c": 6.766}, "sites": [["Cd", "2b", "1/3", "2/3", 0], ["S", "2b", "1/3", "2/3", 0.377]], "relaxed_in": "r²SCAN", "starting_structure": "a measured one from the Crystallography Open Database"}, "notes_on_the_results": {"notes": ["Elastic constants in GPa (atoms relaxed under strains of about 1%, x along a and y in the plane of a and b): C₁₁ = 84.2, C₁₂ = 51.9, C₁₃ = 44.5, C₃₃ = 92.7, C₄₄ = 14.8.", "A polycrystal, by Hill's mean: bulk modulus 60.3 GPa, shear modulus 16.9 GPa, Young's modulus 46.4 GPa, Poisson's ratio 0.37."]}, "run_times": {"this_calculation": ["Our DFT code, r²SCAN relaxation in a fixed cell for the elastic constants, 5 runs (4 atoms, 245 k-points): from 4 s (1 step) to 25 s (3 steps) on 4 vCPUs (Intel Xeon), summing to 74 s."]}}